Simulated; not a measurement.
{"formula": "TiPtSi", "space_group": "P-62m", "property": "band gap", "method": {"name": "HSE06, without phonons or spin–orbit coupling", "program": "dft", "known_error": "In our tests HSE06 closed several narrow gaps, of up to 0.3 eV, and an optical one of 0.75 eV. A zero can also be false where the real crystal has a lower symmetry."}, "caution": "The crystal's structure or ground state is in some doubt; see the notes after the results.", "structure": {"cell": {"a": 6.382, "c": 3.779}, "sites": [["Ti", "3f", 0.4149, 0, 0], ["Pt", "3g", 0.7395, 0, 0.5], ["Si", "1a", 0, 0, 0], ["Si", "2d", "1/3", "2/3", 0.5]], "relaxed_in": "r²SCAN", "starting_structure": "a calculated one from the Alexandria database"}, "values": {"band_gap_eV": 0.0, "sizes_of_the_largest_moments_within_atomic_spheres_μB": {"Ti": 0.28}}, "ground_state": {"method": "r²SCAN", "program": "dft", "energy_above_hull_meV_per_atom": 45, "band_gap_eV": 0.0, "band_gap_with_spin_orbit_eV": 0.0, "magnetic_order": "antiferromagnetic", "kind_of_order_is_decided_in_this_method": false}, "notes_on_the_results": {"notes": ["The remaining notes are on the crystal's structure and ground state.", "The crystal lies 45 meV per atom above another structure of this formula, one from the Materials Project in space group Pnma.", "The magnetic order is undecided, since the lowest states are too close to rank with confidence. Only some starts reach its moments, and DFT often gives such a metal moments that the real one lacks, so this one's may not be real."]}, "run_times": {"this_property": ["HSE06 single point with band energies (18 atoms, 64 k-points, bands at 7 k-points, spin-polarised): 2.9 min on 16 vCPUs (Intel Xeon)."]}}